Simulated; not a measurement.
{"formula": "Rh3In2Ga", "space_group": "Cmmm", "property": "electric field gradients and quadrupole couplings", "method": {"name": "r²SCAN", "program": "dft", "known_error": "In our tests on 74 crystals, 83 quadrupole couplings of various elements lay typically 10% from the measured ones, and within 25% four times in five, though small ones can be far off."}, "notes": ["The gradients are for atoms at rest. Vzz is the tensor's principal value of largest size. A coupling is the size of eQVzz/h, for the isotope's tabulated quadrupole moment Q (Stone, IAEA, INDC(NDS)-0833, 2021). A site's number counts its element's sites in the structure's order.", "Spin–orbit coupling is left out, which can move the gradients at and beside In. In our tests it moved some heavy elements' by next to nothing, and Bi's in Bi₂Se₃ by over half."], "caution": "Some of these results are doubtful; see the notes after them.", "values": {"sites": {"Rh1": {"Vzz_1e21_V_per_m2": -1.39, "asymmetry": 0.81}, "Rh2": {"Vzz_1e21_V_per_m2": 1.87, "asymmetry": 0.41}, "In1": {"Vzz_1e21_V_per_m2": 4.97, "asymmetry": 0.46, "isotope": "115In", "quadrupole_coupling_size_MHz": 92.8, "highest_NQR_line_MHz": 15.2}, "In2": {"Vzz_1e21_V_per_m2": -2.39, "asymmetry": 0.21, "isotope": "115In", "quadrupole_coupling_size_MHz": 44.7, "highest_NQR_line_MHz": 7.42}, "In3": {"Vzz_1e21_V_per_m2": 2.93, "asymmetry": 0.91, "isotope": "115In", "quadrupole_coupling_size_MHz": 54.6, "highest_NQR_line_MHz": 8.47}, "Ga": {"Vzz_1e21_V_per_m2": -1.16, "asymmetry": 0.15, "Vzz_axis": "along c", "isotope": "69Ga", "quadrupole_coupling_size_MHz": 4.79, "highest_NQR_line_MHz": 2.4}}}, "structure": {"cell": {"a": 4.325, "b": 12.994, "c": 6.623}, "sites": [["Rh", "4k", 0, 0, 0.2611], ["Rh", "8n", 0, 0.3286, 0.271], ["In", "2b", 0.5, 0, 0], ["In", "2c", 0.5, 0, 0.5], ["In", "4i", 0, 0.1668, 0], ["Ga", "4j", 0, 0.1663, 0.5]], "relaxed_in": "r²SCAN", "starting_structure": "a calculated one from the Alexandria database"}, "ground_state": {"method": "r²SCAN", "program": "dft", "energy_above_hull_meV_per_atom": 27, "magnetic_order": "none"}, "notes_on_the_results": {"notes": ["By Löwdin's projections, Ga's p orbital along the axis of Vzz holds 0.74 electrons, and the two across it 0.71 each on average. These counts move charge from anions to cations, so they compare only between sites with like neighbours, and to about 0.03 electron. In our tests an imbalance of under 0.2 electron followed the gradient poorly.", "At Rh1, Rh2, In1, In2 and In3, a coarser mesh of k-points may change the gradient by up to a quarter, or by 0.04 × 10²¹ V/m² where it is small.", "Where the asymmetry is near 1, Vzz's sign and axis say little."]}, "run_times": {"this_property": ["r²SCAN single point with electric field gradients (12 atoms, 1,050 k-points): 19 s on 16 vCPUs (AMD EPYC).", "r²SCAN single point with electric field gradients (12 atoms, 480 k-points): 41 s on 4 vCPUs (AMD EPYC).", "r²SCAN single point (12 atoms, 480 k-points): 55 s on 4 vCPUs (AMD EPYC).", "Together these used 11 vCPU-minutes."]}}